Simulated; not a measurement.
{"material": "ZnO with Ca on 8.33% of the cation sites, as a (0001) film at -1% biaxial strain", "series": ["ZnO with 4 X on cation sites, in a cell of 48 formula units, as a film at -1% strain: the element X changes", "ZnO with 4 Ca on cation sites, in a cell of 48 formula units, as a film: the strain changes", "ZnO with n Ca on cation sites, in a cell of 48 formula units, as a film at -1% strain: the number n changes"], "method": "Plane-wave PAW DFT in our DFT code, with static nuclei, in a neutral periodic cell of 48 formula units, Zn44Ca4O48. Structures were searched with the learned potential PET-MAD, which also proposed the steps, and relaxed on r²SCAN+rVV10's forces at the k-point (¼, ¼, ¼). Values in r²SCAN, PBEsol and LDA are each relaxed again in that functional, on its own lattice, and HSE06's are single points on the r²SCAN+rVV10 structures. Energies, gaps and charges are taken on four k-points that include Γ, after a search for lower electronic states, which also tries spin in the main method, and in the others if the gap is narrow. A gap is between the last filled and the first empty level there, a defect's included. The smooth cutoff is centred at 570 eV, or 510 eV in HSE06. The film is a bulk cell with no surfaces, whose plane is held at this strain from the same composition's stress-free wurtzite phase (positive is tensile). Its height is free. The cations are in one fixed quasi-random arrangement. Coordinations are Hoppe's effective ones, with their weighted bond lengths. The layered structure is the wurtzite's own cell, relaxed with each column's mean buckling held at zero, so it needn't be a minimum. Two cells' levels are lined up by the mean electrostatic potential at their O atoms. There is no vibrational, surface or interface energy.", "known_errors": ["The checks against measurements give mean differences, for r²SCAN+rVV10 unless another method is named. Our marks were set beforehand. A value's is in brackets, and changes between compositions or stresses have to be within 50% of their size, with 80% going the right way.", "The lattice constant a, against AlScN and GaScN films: 0.8% off on 13 values (mark 1%); the changes are 31% off; 9 of 9 go the right way. This met our marks.", "The ratio c/a, against AlScN, AlBN, GaScN and ZnMgO films: 0.9% off on 20 values (mark 1.5%); the changes are 33% off; 12 of 12 go the right way. This met our marks.", "The HSE06 gap, against AlScN, AlBN, AlYN and ZnMgO films: 12% off on 13 values (mark 10%); the changes are 39% off; 7 of 8 go the right way. This missed our marks.", "The dopant's share past which rock salt is lower than wurtzite, against where it first appears in films: 33% off on 4 values (mark 25%). This missed our marks. It's 49% against 35 to 40% in AlScN, 37% against 58% in ZnMgO, and 19% against 30% in AlCrN.", "Other dopants weren't checked, nor the effects of vacancies or strain.", "VASP's r²SCAN+rVV10 differs by 1% on 7 energies (of 339 meV per formula unit on average).", "In undoped crystals, on 33 energies (of 350 meV per formula unit on average), the differences from the RPA are 3% for r²SCAN+rVV10, 5% for r²SCAN, 9% for PBEsol, 6% for LDA and 4% for HSE06.", "A doped cell's stress-free phases are searched twice, the second time harder. So a lower form may remain.", "Another quasi-random arrangement of the dopants changed 36 energies between phases by 5% on average, and 27 meV per formula unit at most."], "energy_over_the_wurtzite_phase_meV_per_formula_unit": {"layered hexagonal (held flat)": {"r²SCAN+rVV10": 262.8, "r²SCAN": 265.7, "PBEsol": 261.3, "LDA": 285.5, "HSE06": 330.2, "methods_agree_on_the_sign": "yes"}}, "lowest_of_these": {"r²SCAN+rVV10": "wurtzite", "r²SCAN": "wurtzite", "PBEsol": "wurtzite", "LDA": "wurtzite", "HSE06": "wurtzite"}, "changes": {"from": "ZnO with Ca on 8.33% of the cation sites, as a (0001) film at 0% biaxial strain", "the layered hexagonal (held flat) phase's energy over the wurtzite phase's, in meV per formula unit": {"r²SCAN+rVV10": 43.7, "r²SCAN": 48.1, "PBEsol": 44.2, "LDA": 50.7, "HSE06": 77.8, "methods_agree_on_the_sign": "yes"}, "the wurtzite phase's gap, in eV": {"r²SCAN+rVV10": -0.01, "r²SCAN": -0.01, "PBEsol": -0.01, "LDA": -0.02, "HSE06": -0.02, "methods_agree_on_the_sign": "too close to tell"}, "the wurtzite phase's last filled and first empty levels, in eV": {"HSE06": [0.04, 0.03]}}, "phases": {"wurtzite": {"search": "PET-MAD relaxed 17 starts, of which 17 kept this phase, and r²SCAN+rVV10 refined 1.", "r²SCAN+rVV10": {"a_A": 3.238, "c_A": 5.27, "c_over_a": 1.627, "mean_u": 0.3774, "least_and_most_buckling_of_a_column_A": [0.52, 0.69], "volume_per_cation_site_A3": 23.93, "by_element": {"Zn": {"coordination": 4.0, "bond_A": 1.965, "bader_charge_e": 1.28}, "Ca": {"coordination": 4.0, "bond_A": 2.19, "bader_charge_e": 1.53}, "O": {"coordination": 3.9, "bond_A": 1.973, "bader_charge_e": -1.3}}, "mean_stress_in_the_plane_GPa": -1.9}, "r²SCAN": {"a_A": 3.249, "c_A": 5.285}, "PBEsol": {"a_A": 3.24, "c_A": 5.289}, "LDA": {"a_A": 3.198, "c_A": 5.226}, "gap_eV": {"r²SCAN+rVV10": 1.44, "r²SCAN": 1.49, "PBEsol": 0.96, "LDA": 1.05, "HSE06": 2.77}}, "layered hexagonal (held flat)": {"r²SCAN+rVV10": {"a_A": 3.238, "c_A": 4.752, "c_over_a": 1.467, "mean_u": 0.5, "least_and_most_buckling_of_a_column_A": [0.0, 0.0], "volume_per_cation_site_A3": 21.58, "by_element": {"Zn": {"coordination": 3.4, "bond_A": 1.916, "bader_charge_e": 1.29}, "Ca": {"coordination": 4.8, "bond_A": 2.21, "bader_charge_e": 1.52}, "O": {"coordination": 3.3, "bond_A": 1.927, "bader_charge_e": -1.31}}, "mean_stress_in_the_plane_GPa": -16.3}, "r²SCAN": {"a_A": 3.249, "c_A": 5.078}, "PBEsol": {"a_A": 3.24, "c_A": 5.143}, "LDA": {"a_A": 3.198, "c_A": 4.859}, "gap_eV": {"r²SCAN+rVV10": 1.85, "r²SCAN": 1.66, "PBEsol": 1.14, "LDA": 1.38, "HSE06": 3.14}, "last_filled_and_first_empty_levels'_shifts_from_the_wurtzite_phase_eV": {"HSE06": [0.04, 0.41]}}}, "r²SCAN+rVV10_structure_of_the_wurtzite_phase": {"cell_A": [[9.715, 0.0, 0.0], [0.0, 11.218, 0.0], [0.0, 0.0, 10.541]], "fractional_positions": {"Zn": "0.9990 0.0028 0.9990; 0.1653 0.2503 0.9968; 0.0023 0.1681 0.2520; 0.1586 0.4155 0.2451; 0.9939 0.9993 0.5005; 0.1600 0.2516 0.5024; 0.0000 0.1676 0.7487; 0.1646 0.4181 0.7547; 0.9982 0.5008 0.9988; 0.1647 0.7491 0.9981; 0.0021 0.6672 0.2502; 0.1607 0.9157 0.2436; 0.9926 0.4985 0.5019; 0.1583 0.7532 0.4997; 0.0012 0.6646 0.7485; 0.1621 0.9156 0.7562; 0.3322 0.0002 0.0031; 0.5010 0.2459 0.0057; 0.3288 0.1718 0.2473; 0.5062 0.4091 0.2478; 0.5060 0.2457 0.4953; 0.3305 0.1611 0.7537; 0.3307 0.5024 0.0146; 0.4972 0.7513 0.9917; 0.3298 0.6775 0.2478; 0.5011 0.9210 0.2430; 0.5046 0.7538 0.5088; 0.3278 0.6690 0.7516; 0.5011 0.9173 0.7549; 0.6687 0.0012 0.9988; 0.8335 0.2488 0.0001; 0.6708 0.1640 0.2502; 0.8370 0.4110 0.2505; 0.6738 0.9968 0.4995; 0.8331 0.2483 0.4999; 0.6686 0.1595 0.7482; 0.8389 0.4139 0.7515; 0.6699 0.4983 0.0019; 0.8378 0.7529 0.9957; 0.8390 0.9212 0.2486; 0.6756 0.4979 0.5057; 0.8361 0.7501 0.5056; 0.6715 0.6695 0.7517; 0.8365 0.9178 0.7502", "Ca": "0.3336 0.9992 0.4938; 0.4992 0.4112 0.7558; 0.3294 0.5035 0.4798; 0.6664 0.6710 0.2507", "O": "0.0007 0.0060 0.1847; 0.1640 0.2515 0.1832; 0.9982 0.1640 0.4394; 0.1422 0.4087 0.4292; 0.0010 0.0017 0.6881; 0.1680 0.2509 0.6910; 0.9996 0.1679 0.9355; 0.1679 0.4186 0.9432; 0.9963 0.5023 0.1855; 0.1631 0.7504 0.1839; 0.9974 0.6631 0.4382; 0.1461 0.9119 0.4285; 0.0006 0.4990 0.6887; 0.1634 0.7527 0.6875; 0.0005 0.6654 0.9350; 0.1654 0.9169 0.9431; 0.3298 0.0032 0.1933; 0.5020 0.2431 0.1913; 0.3299 0.1862 0.4322; 0.5210 0.4093 0.4363; 0.3305 0.9946 0.7034; 0.4990 0.2280 0.6808; 0.3333 0.1671 0.9412; 0.4965 0.4162 0.9641; 0.3340 0.5022 0.2070; 0.4847 0.7603 0.1756; 0.3337 0.6940 0.4336; 0.5207 0.9097 0.4282; 0.3191 0.5073 0.6890; 0.4995 0.7496 0.6965; 0.3307 0.6642 0.9397; 0.5003 0.9203 0.9413; 0.6706 0.9998 0.1853; 0.8357 0.2466 0.1870; 0.6714 0.1612 0.4370; 0.8335 0.4122 0.4371; 0.6682 0.9943 0.6872; 0.8320 0.2484 0.6881; 0.6667 0.1677 0.9362; 0.8343 0.4146 0.9381; 0.6714 0.4864 0.1861; 0.8509 0.7602 0.1805; 0.6683 0.6652 0.4595; 0.8348 0.9122 0.4358; 0.6826 0.5057 0.6911; 0.8375 0.7524 0.6923; 0.6682 0.6666 0.9424; 0.8342 0.9193 0.9363"}}, "run_times": ["one phase's search with PET-MAD, and its r²SCAN+rVV10 relaxations in our DFT code, 2 runs (96 atoms): 113 to 169 s each on 4 vCPUs (AMD EPYC).", "one phase's r²SCAN+rVV10 relaxations in our DFT code as a clamped film, with starts and steps from PET-MAD (96 atoms): 115 s on 8 vCPUs (AMD EPYC).", "one route's r²SCAN+rVV10 relaxations and elastic bands in our DFT code, with starts and steps from PET-MAD (96 atoms): 831 s on 8 vCPUs (AMD EPYC 9755).", "r²SCAN+rVV10 single points in our DFT code, with a search for lower electronic states and Bader charges (96 atoms): 454 s on 8 vCPUs (AMD EPYC 9755).", "the phases, bands and saddle relaxed again in r²SCAN, in our DFT code, with steps from PET-MAD (96 atoms): 644 s on 8 vCPUs (AMD EPYC 9755).", "r²SCAN single points in our DFT code, with a search for lower electronic states (96 atoms): 127 s on 8 vCPUs (AMD EPYC 9755).", "the phases, bands and saddle relaxed again in PBEsol, in our DFT code, with steps from PET-MAD (96 atoms): 584 s on 8 vCPUs (AMD EPYC 9755).", "PBEsol single points in our DFT code, with a search for lower electronic states (96 atoms): 89 s on 8 vCPUs (AMD EPYC 9755).", "the phases, bands and saddle relaxed again in LDA, in our DFT code, with steps from PET-MAD (96 atoms): 573 s on 8 vCPUs (AMD EPYC 9755).", "LDA single points in our DFT code, with a search for lower electronic states (96 atoms): 69 s on 8 vCPUs (AMD EPYC 9755).", "HSE06 single points in our DFT code, with a search for lower electronic states (96 atoms): 29 s on one H100."]}